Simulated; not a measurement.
{"formula": "LaBr3", "space_group": "P6_3/m", "property": "relaxed structure and ground state", "method": {"name": "vdW-DF3-opt2", "program": "VASP 6.6.1", "in_general": "The crystal is relaxed with density functional theory in VASP, a plane-wave PAW code, using vdW-DF3-opt2, a nonlocal van der Waals functional, with spin. DFT starts from a learned potential's guess (PET-MAD or PET-OMat) where that lies near the starting structure, and from the starting structure too where the guess goes far. A few collinear magnetic orders are tried wherever a moment survives, and the relaxation keeps the starting symmetry unless such an order lowers it. All this is at 0 K, for perfectly ordered crystals, without zero-point energy, spin–orbit coupling or a Hubbard U. VASP gives the energies, forces and stresses, and our own optimiser moves the atoms and the cell, with the stress corrected for the finite cutoff."}, "structure": {"cell": {"a": 7.912, "c": 4.498}, "sites": [["La", "2c", "1/3", "2/3", 0.25], ["Br", "6h", 0.3822, 0.0854, 0.25]], "relaxed_in": "vdW-DF3-opt2", "starting_structure": "a measured one from the Crystallography Open Database", "before_relaxation": {"space_group": "P6_3/m", "cell": {"a": 7.965, "c": 4.512}, "sites": [["La", "2c", "1/3", "2/3", 0.25], ["Br", "6h", 0.3851, 0.0863, 0.25]]}}, "values": {"volume_Å3_per_atom": 30.48, "density_g_per_cm3": 5.16, "formation_energy_eV_per_atom": -2.069, "band_gap_eV": 3.03, "least_direct_gap_eV": 3.04, "magnetic_order": "none"}, "measured": ["Measured at an unlisted temperature: a = 7.965 Å and c = 4.512 Å (Krämer et al., Zeitschrift für anorganische und allgemeine Chemie 575, 61, 1989; COD 1540318). The relaxed volume is 1.6% smaller. In the measured cell, the relaxed fractional coordinates put every atom within 0.02 Å of its measured place."], "notes_on_the_results": {"notes": ["Relaxed LaBr₃: space group P6_3/m, 8 atoms in the primitive cell, 30.48 Å³ per atom, 5.16 g/cm³", "Neighbours: La has 9 Br (6 at 3.09 and 3 at 3.14 Å) [LaBr₉ tricapped trigonal prism]. Br has 3 La (2 at 3.09 and 1 at 3.14 Å).", "Formation energy: −2.069 eV per atom, from double hcp La (space group P6_3/mmc) and solid Br₂ (space group Cmce).", "Magnetism: no moments survive from a start with parallel spins.", "Band gap (vdW-DF3-opt2): 3.03 eV, indirect, from Γ to A. The least direct gap is 3.04 eV, at Γ."]}, "run_times": {"this_calculation": ["VASP, vdW-DF3-opt2 single point, 2 runs (8 atoms): 52 s (36 k-points, spin-polarised, light settings) and 94 s (112 k-points) on 16 vCPUs (AMD EPYC).", "The learned potential PET-OMat, finite-difference Hessian to precondition DFT's relaxation (8 atoms): 8 s on 4 vCPUs (AMD EPYC).", "VASP, vdW-DF3-opt2 relaxation (8 atoms, 36 k-points, 4 steps): 2.1 min on 16 vCPUs (Intel Xeon).", "VASP, vdW-DF3-opt2 single point with band energies (8 atoms, 45 k-points, bands at 66 k-points): 99 s on 16 vCPUs (AMD EPYC).", "Together these used 99 vCPU-minutes."]}}